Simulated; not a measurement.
{"property": "binding energies and charge levels of a defect pair", "host": "wurtzite ZnO", "formula": "ZnO", "space_group": "P6_3mc", "defect": "Cu on a site of Zn next to Li on a site of Zn", "symbol": "Cu_Zn–Li_Zn", "method": "The defects' values and the gaps are calculated by DFT, and not measured. The main ones are the hybrid HSE06's, with PBE0's and r²SCAN's beside them where those were obtained. The program is the DFT code, a plane-wave PAW code, at 420 eV, with one mean-value k-point in each supercell. In every functional the cell is held at r²SCAN's lattice, and the host's sites and the distances between them are r²SCAN's. At each charge r²SCAN relaxed many starts in the small cell (sites, bonds made or broken, spins and random moves), and the best of those in the main cell. HSE06 then relaxed the best few at the charges that might be stable, with further starts where a carrier might settle on one atom. PBE0, whose gap is wider, relaxed HSE06's lowest states again. Charged cells have Kumagai and Oba's correction (Phys. Rev. B 89, 195205), by our own code, with the static permittivity. Band edges are the perfect crystal's in the same functional, a hybrid's from a coarse mesh plus r²SCAN's change to a fine one, and they aren't shifted to the measured gap. As a check of the size, r²SCAN's lowest structures were relaxed again in the large cell. There is no spin–orbit coupling, dispersion term or vibrational energy. Each run's spin is collinear and fixed. Open shells with no net spin were tried only on dangling bonds in a covalent crystal, or where some moments had turned over by themselves. Holes on separate anions were mostly tried only with parallel spins, so their net spin is undecided.", "known_error": "Against 60 measured levels of pairs, most of them in Si and none a deep one in an oxide, this method's HSE06 missed by 0.09 eV on average and by at most 0.42, so close levels or spins may be in the wrong order, and 14 of the 60 came out metastable or at or beyond a band's edge. Against 18 measured binding energies HSE06 missed by 0.21 eV on average and by at most 0.74, nearly always binding too strongly. Other functionals' values weren't checked against measurements. Levels in wide-gap oxides and nitrides are probably less sure, since they move with the share of exact exchange. The large cell moved about 95% of r²SCAN's levels and bindings by 0.09 eV or less, though it tends to move a layered host's further. Searching 61 defects again, with three times the random moves, found a lower state in HSE06 for 5 of them, by 0.2 to 0.5 eV, and at 7 of 183 stable charges.", "definitions": "The two parts are nearest neighbours of their kinds of site, and an interstitial lies beside its partner or on an atom beside it. A binding energy is the separate parts' energy less the pair's, so it's positive where they attract. At a fixed charge the parts share it in the cheapest way that their counted states allow, which may leave a hole (h⁺) or an electron (e⁻) to the crystal. At a given Fermi level each has its own stable charge, and electrons come and go at that level. A neutral defect is the lowest of its neutral state and its charged ones with their carriers given to the crystal, at the band's edge or self-trapped. Each charge has the lowest sites, shape and spin that were found for it, so a level may join states on unlike sites. Levels are thermodynamic. Stable charges, structures and unlabelled values are HSE06's. A level at or just beyond an edge is of a localised state, and may lie inside the real gap, above all where HSE06's is too narrow. Another functional's values are for the same charges, from its own valence band, and may lie outside its own gap. They're left out where no such state was obtained in it, or its lowest isn't counted. A state isn't counted if a carrier has over 30% of its weight spread on the far half of the atoms, so shallow, hydrogen-like levels are missing, and such a donor or acceptor shows as charged across the gap. Nor is one in which the host breaks down at an extreme charge, by joining its anions with more holes than the parts bring or by further atoms leaving their sites, though most that have a milder charge's shape do count, as do most pairs with v_O at +2. Such states weren't searched in full. A state's energy is its cell's less the perfect cell's, with its electrons exchanged at the valence band's top and no reservoir for its atoms. Its nearest atoms are in Å from its middle. An atom's moment is the spin in its share of the cell, which can be a neighbour's dangling bond's. A small v is a vacancy.", "notes_with_values_in_HSE06_unless_they_name_another_method": ["Some of these results are doubtful; see the notes after them."], "band_gap_eV": {"HSE06": 2.53, "PBE0": 3.21, "r2SCAN": 1.24}, "binding_energies": {"at_fixed_charge": [{"reaction": "Cu_Zn(+1) + Li_Zn(-1) → Cu_Zn–Li_Zn(0)", "binding_eV": {"HSE06": 0.57, "PBE0": 0.58, "r2SCAN": 0.47, "r2SCAN_in_the_large_cell": 0.48}}, {"reaction": "Cu_Zn(0) + Li_Zn(-1) → Cu_Zn–Li_Zn(-1)", "binding_eV": {"HSE06": 0.07, "PBE0": 0.07, "r2SCAN": 0.09, "r2SCAN_in_the_large_cell": 0.1}}], "by_fermi_level_in_HSE06": [{"fermi_level": "the valence band's top", "reaction": "Cu_Zn(+1) + Li_Zn(0) + e⁻ → Cu_Zn–Li_Zn(0)", "binding_eV": {"HSE06": 0.44}}, {"fermi_level": "mid-gap", "reaction": "Cu_Zn(0) + Li_Zn(-1) → Cu_Zn–Li_Zn(-1)", "binding_eV": {"HSE06": 0.07}}, {"fermi_level": "the conduction band's bottom", "reaction": "Cu_Zn(0) + Li_Zn(-1) → Cu_Zn–Li_Zn(-1)", "binding_eV": {"HSE06": 0.07}}], "between_neutral_defects_in_HSE06": {"binding_eV": {"HSE06": 0.64}, "with_their_carriers_in_the_crystal": []}}, "stable_charges_in_HSE06": [0, -1], "charge_transition_levels": [{"transition": "(0/-1)", "above_valence_band_eV": {"HSE06": 0.7, "PBE0": 1.06, "r2SCAN": 0.44, "r2SCAN_in_the_large_cell": 0.44}, "below_conduction_band_in_HSE06_eV": 1.83}], "parts_alone": {"Cu_Zn": {"stable_charges_in_HSE06": [1, 0], "charge_transition_levels": [{"transition": "(+1/0)", "above_valence_band_eV": {"HSE06": 0.2, "PBE0": 0.55, "r2SCAN": 0.05, "r2SCAN_in_the_large_cell": 0.06}, "below_conduction_band_in_HSE06_eV": 2.33}], "levels_at_or_just_beyond_an_edge_in_HSE06": [{"transition": "(0/-1)", "above_valence_band_eV": {"HSE06": 2.79, "PBE0": 3.16, "r2SCAN": 1.64, "r2SCAN_in_the_large_cell": 1.6}, "below_conduction_band_in_HSE06_eV": -0.26, "below_conduction_band_in_PBE0_eV": 0.05}]}, "Li_Zn": {"stable_charges_in_HSE06": [0, -1], "charge_transition_levels": [{"transition": "(0/-1)", "above_valence_band_eV": {"HSE06": 0.13, "PBE0": 0.5}, "below_conduction_band_in_HSE06_eV": 2.4}]}}, "states": [{"method": "HSE06", "charge": 1, "stable_for_fermi_levels_eV": null, "net_spin_μB": 3, "structure": "One Cu lies on a 4-fold site of Zn, with 4 O at 1.87 to 1.92 Å. One Li lies 0.40 Å from a 4-fold site of Zn, with 3 O at 1.86 to 1.97 Å. Those two atoms are 2.91 Å apart. Its largest moments, in μB, are 1.02 on Cu, 0.81 on O, 0.31 on O, 0.24 on O and 0.23 on O.", "energy_eV": {"HSE06": -187.348}, "of_which_Kumagai_Oba_correction_eV": 0.097}, {"method": "HSE06", "charge": 0, "stable_for_fermi_levels_eV": [0.0, 0.7], "net_spin_μB": 2, "structure": "One Cu lies on a 4-fold site of Zn, with 4 O at 1.84 to 1.92 Å. One Li lies on a 4-fold site of Zn, with 4 O at 1.93 to 2.18 Å. Those two atoms are 3.20 Å apart. Its largest moments, in μB, are 1.01 on Cu, 0.31 on O, 0.24 on O and 0.23 on O.", "energy_eV": {"HSE06": -187.604}, "of_which_Kumagai_Oba_correction_eV": 0, "nearest_atoms": ["Cu 0.00 -0.94 -1.30", "Li 0.00 0.94 1.30", "O 0.00 -1.10 0.54", "O -1.51 -1.89 -1.91", "O 1.52 -1.90 -1.90", "O -0.01 0.85 -2.00", "O 1.61 1.79 0.65", "O -1.61 1.80 0.65", "O 0.00 0.86 3.24"]}, {"method": "HSE06", "charge": -1, "stable_for_fermi_levels_eV": [0.7, 2.53], "net_spin_μB": 1, "structure": "One Cu lies on a 4-fold site of Zn, with 4 O at 1.86 to 2.02 Å. One Li lies on a 4-fold site of Zn, with 4 O at 1.96 to 2.03 Å. Those two atoms are 3.12 Å apart. Its largest moments, in μB, are 0.79 on Cu and 0.12 on O.", "energy_eV": {"HSE06": -186.901}, "of_which_Kumagai_Oba_correction_eV": 0.243, "nearest_atoms": ["Cu 0.00 -0.92 -1.26", "Li 0.00 0.92 1.26", "O 0.00 -1.00 0.60", "O 1.62 1.84 0.64", "O -1.62 1.84 0.64", "O 0.00 0.90 3.24", "O 0.00 0.94 -2.00", "O 1.63 -1.88 -1.94", "O -1.63 -1.88 -1.95"]}, {"method": "HSE06", "charge": -2, "stable_for_fermi_levels_eV": null, "net_spin_μB": 0, "structure": "One Cu lies 0.44 Å from a 4-fold site of Zn, with 4 O at 1.92 to 2.32 Å. One Li lies on a 4-fold site of Zn, with 4 O at 1.92 to 1.99 Å. Those two atoms are 2.80 Å apart.", "energy_eV": {"HSE06": -183.595}, "of_which_Kumagai_Oba_correction_eV": 0.869}], "search": {"charges_tried": [-4, -3, -2, -1, 0, 1], "r2SCAN_relaxations_in_the_small_cell": 310, "r2SCAN_relaxations_in_the_main_cell": 25, "HSE06_relaxations": 17}, "host_crystal": {"lattice": "relaxed in r²SCAN", "primitive_cell_Å": ["3.2351 0.0000 0.0000", "-1.6176 2.8017 0.0000", "0.0000 0.0000 5.2112"], "atoms_Å": ["Zn 0.0000 1.8678 5.2096", "Zn 1.6176 0.9339 2.6040", "O 0.0000 1.8678 1.9767", "O 1.6176 0.9339 4.5823"], "static_permittivity_in_r2SCAN_xx_yy_zz": [8.8, 8.8, 9.7], "supercells": {"small": {"atoms": 72, "nearest_image_Å": 10}, "main": {"atoms": 140, "nearest_image_Å": 12.4, "matrix": [[2, 4, -1], [1, -3, -1], [-4, -3, -1]], "k_point": [0.23, -0.23, 0.25]}, "large": {"atoms": 280, "nearest_image_Å": 16}}}, "notes_on_the_results": {"notes_with_values_in_HSE06_unless_they_name_another_method": ["Li_Zn(0) has a state whose carrier is too diffuse for this cell (36% of it is on the far half of the atoms), which isn't counted. As the cell gives it, it would be stable by up to 0.06 eV, so a level near that band may be missing.", "HSE06 probably holds Li_Zn's hole far too weakly. Published DFT with a correction for holes (Lany and Zunger, 2009, arXiv:0905.0018) finds a deep acceptor, with the hole on one O and (0/-1) at 0.86 eV above the valence band. If so, whatever rests on neutral Li_Zn, or on a Fermi level at that band, is off by as much as the levels differ."]}, "run_times": ["search of many r²SCAN relaxations, four at a time, in the small cell, 8 runs (72 atoms): 686 to 1,888 s each on 16 vCPUs (AMD EPYC).", "r²SCAN relaxation, in the main cell, 30 runs: 40 to 316 s each on 8 vCPUs (AMD EPYC, Intel Xeon).", "HSE06 band edges, in the primitive cell (4 atoms): 8 s on 32 vCPUs (AMD EPYC).", "r²SCAN band edges, in the primitive cell, 2 runs (4 atoms): 5 to 10 s each on 32 vCPUs (AMD EPYC).", "HSE06 relaxation, in the main cell, 18 runs: 5 to 34 s each on one H100.", "r²SCAN relaxation, in the large cell: 57 s on 32 vCPUs (AMD EPYC).", "r²SCAN relaxation, in the large cell, 3 runs: 6 to 9 s each on one H100.", "PBE0 relaxation, in the main cell, 4 runs: 5 to 12 s each on one H100.", "PBE0 band edges, in the primitive cell (4 atoms): 7 s on 32 vCPUs (AMD EPYC)."]}